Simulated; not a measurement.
{"formula": "Ba2AlNbO6", "space_group": "Fm-3m", "property": "vacancy", "of": {"defect": "Al vacancy", "charge": 0}, "method": {"name": "r²SCAN supercell, relaxed in a fixed cell", "program": "dft", "known_error": "In 25 pure metals the vacancy's energy was 0.3 eV from the measured one on average and up to 1.1 eV off, and five vacancies other than O's in compounds with a gap were 0.2 to 1.1 eV too low; no alloy or metallic compound was checked, and of magnetic compounds only two oxides, whose O vacancies were 0.3 and 0.9 eV too high."}, "notes": ["It is in a supercell of 80 atoms that repeats every 11.3 Å.", "In the compound the chemical potential of Al is at most its element's, and wherever it is lower, the vacancy costs less by as much.", "Only the neutral defect was calculated, though in a crystal with a gap a charged one may cost less.", "The remaining notes are on the crystal's structure and ground state.", "In a wide-gap oxide of Ti, V, Nb, Ta, Mo or W, the gap in r²SCAN is typically 0 to 15% below the measured edge of absorption, by our tests."], "caution": "Some of these results are doubtful; see the notes after them.", "structure": {"cell": {"a": 7.976}, "sites": [["Ba", "8c", 0.25, 0.25, 0.25], ["Al", "4a", 0, 0, 0], ["Nb", "4b", 0.5, 0.5, 0.5], ["O", "24e", 0.2476, 0, 0]], "relaxed_in": "r²SCAN", "starting_structure": "a calculated one from the Alexandria database"}, "values": {"formation_energy_with_its_atom_put_in_its_element_eV": 12.11, "the_same_with_no_atom_moved_eV": 14.52, "element_as": "fcc Al (space group Fm-3m)", "change_of_net_moment_muB": 1.0}, "ground_state": {"method": "r²SCAN", "program": "dft", "energy_above_hull_meV_per_atom": 10, "magnetic_order": "none"}, "notes_on_the_results": {"notes": ["Relaxing moves the nearest atoms: 6 O by between 0.45 Å inwards and 0.26 Å outwards. The distances that shorten by 0.4 Å or more, to under 3.6 Å, are 1 O–O from 2.79 to 1.33 Å and 2 O–O from 3.99 to 3.49 Å.", "The crystal's gap in r²SCAN is 3.48 eV, and the vacancy leaves 1.0 empty states in it, about 1.3 eV above the valence band. Its filled levels lie up to about 0.3 eV above the valence band.", "Many real oxides, nitrides and halides trap a hole on one or two anions beside a cation's vacancy, and a functional without exact exchange tends to spread it. So such a vacancy's empty levels may lie much deeper in the gap, and nothing here shows that it is a shallow acceptor.", "One Al lies 8.0 Å away, about as far as the supercell reaches, yet its bond to one O, which is 6.0 Å from the defect, goes from 1.97 to 1.86 Å. So the distortion may be that of the defect and its copies together, and a lone one's may differ. A learned potential (PET-OMat) gave DFT its first guess, and found no other low minimum by pushing the atoms around this vacancy. Three further starting structures for DFT had a new bond between two of the vacancy's anions, or one anion moved into the empty site. One of the first kind gave the lowest form. Also relaxed: the same site from its first guess, 0.05 eV higher (its largest move is O's 0.19 Å); the same site from a starting structure with bonded anions, 2.98 eV higher (its largest move is O's 1.32 Å, its shortest new contact is O–O at 1.32 Å and its highest filled level lies about 2.3 eV above the valence band)."]}, "run_times": {"this_property": ["The learned potential PET-OMat, relaxations of a supercell with a vacancy (79 atoms, 1 defect position): 54 s on 16 vCPUs (AMD EPYC).", "r²SCAN relaxation in a fixed cell, 8 runs (2×2×2 k-mesh): from 15 s (79 atoms, 6 steps) to 99 s (79 atoms, 15 steps) on 16 vCPUs (AMD EPYC), summing to 5.7 min.", "r²SCAN single point, 11 runs (79 atoms): from 9 s (16 k-points) to 42 s (16 k-points, spin-polarised) on 16 vCPUs (AMD EPYC), summing to 5.0 min.", "r²SCAN single point, 3 runs: from 4 s (10 atoms, 4×4×4 k-mesh) to 17 s (79 atoms, 2×2×2 k-mesh) on 4 vCPUs (AMD EPYC), summing to 26 s.", "Together these used 3.1 vCPU-hours.", "Its runs, timed or not, include those on the perfect crystal, but not any shared ones behind its element's energy."]}}